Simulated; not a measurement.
{"formula": "Ba4Bi3MnO12", "space_group": "Im-3m", "property": "altermagnetism and spin splitting", "method": {"name": "r²SCAN", "program": "dft", "known_error": "Its classing of a given order agreed with a second analysis for all 137 antiferromagnets in our tests, so it is as sure as the calculated order and structure."}, "notes": ["In the calculated order, spins are opposed in all of the Mn–Mn pairs at 7.36 Å and in none at 8.50 Å. The real crystal's pattern can be another.", "The values leave out spin–orbit coupling.", "The remaining notes are on the crystal's structure and ground state.", "Without a U, r²SCAN can turn an insulating oxide or halide with moments into a metal.", "r²SCAN can give a metal moments that are too large, or that the real one lacks, and can choose the wrong order."], "structure": {"cell": {"a": 8.495}, "sites": [["Ba", "8c", 0.25, 0.25, 0.25], ["Bi", "6b", 0, 0.5, 0.5], ["Mn", "2a", 0, 0, 0], ["O", "12d", 0.25, 0, 0.5], ["O", "12e", 0.2363, 0, 0]], "relaxed_in": "r²SCAN", "starting_structure": "a calculated one from the Alexandria database"}, "values": {"is_altermagnet": false, "largest_spin_moment_within_a_sphere_μB": 3.01}, "ground_state": {"method": "r²SCAN", "program": "dft", "energy_above_hull_meV_per_atom": 70, "magnetic_order": "antiferromagnetic"}, "notes_on_the_results": {"notes": ["It isn't an altermagnet, since a translation takes one spin's atoms to the other's, which makes the two spins' bands the same at every k-point. None of the orders that were searched is one."]}}